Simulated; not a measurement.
{"formula": "Ti6C2ON3", "space_group": "C2/m", "property": "relaxed structure and formation energy", "method": {"name": "r²SCAN", "program": "dft", "known_error": "On compounds other than oxides and halides in our tests, it missed measured formation enthalpies by 0.06 eV per atom and volumes by 1.6% on average. Its competing phases and elements may have used any of our builds. Put on one zero, their energies agreed within 0.13 meV per atom in nine of ten, but about one magnetic run in fifty ended in another state."}, "notes": ["A learned potential took the relaxation's first steps, and DFT finished it. No distortion of lower symmetry was looked for, except any that an order of spins or orbitals brings, so the crystal may be unstable against one.", "The hull is built from a list of measured and predicted phases of these elements, in the same method. Most of those were relaxed by a learned potential and then loosely by DFT, which in a few left the potential's cell as it was.", "In our tests the cohesive energies of 22 transition metals missed by 0.4 eV per atom on average, and a compound carries its elements' errors in proportion.", "The states at the Fermi level are averaged over about 0.1 eV.", "A label such as Ti1 counts that element's sites, in the structure's order.", "The formation energy is relative to ω-Ti (lower in r²SCAN than its usual form), graphite, O₂ molecules and N₂ molecules.", "Our list of phases has no other structure of this formula, so none was compared."], "structure": {"cell": {"a": 5.248, "b": 9.069, "c": 5.233, "beta": 109.75}, "sites": [["Ti", "4i", 0.2654, 0, 0.7385], ["Ti", "8j", 0.2417, 0.3247, 0.7527], ["C", "4g", 0, 0.3342, 0], ["O", "2a", 0, 0, 0], ["N", "2d", 0, 0.5, 0.5], ["N", "4h", 0, 0.1668, 0.5]], "relaxed_in": "r²SCAN", "before_relaxation": {"source": "a calculated one from the Alexandria database", "space_group": "C2/m", "cell": {"a": 5.269, "b": 9.106, "c": 5.258, "beta": 109.73}, "sites": [["Ti", "4i", 0.2646, 0, 0.7384], ["Ti", "8j", 0.2417, 0.3248, 0.7518], ["C", "4g", 0, 0.3341, 0], ["O", "2a", 0, 0, 0], ["N", "2d", 0, 0.5, 0.5], ["N", "4h", 0, 0.1669, 0.5]]}}, "values": {"formation_energy_eV_per_atom": -1.819, "energy_above_hull_meV_per_atom": 0, "cohesive_energy_eV_per_atom": 6.86, "band_gap_eV": 0.0, "states_at_fermi_level_per_eV_per_atom": 0.26, "unenhanced_sommerfeld_coefficient_mJ_per_K2_per_mol_of_atoms": 0.62, "density_g_per_cm3": 5.23, "volume_Å3_per_atom": 9.77, "magnetic_order": "none", "dimensions_of_bonding": 3, "is_polar": false, "nearest_neighbours_Å": {"Ti–N": 2.03, "Ti–C": 2.1, "Ti–O": 2.2}, "neighbours": {"Ti1": "3 N (1 at 2.03 and 2 at 2.15 Å), 2 C at 2.12 Å and 1 O at 2.26 Å [TiN₃C₂O octahedron, angles 87 to 93°]", "Ti2": "3 N (1 at 2.07, 1 at 2.18 and 1 at 2.19 Å), 2 C at 2.10 Å and 1 O at 2.20 Å [TiN₃C₂O octahedron, angles 87 to 93°]", "C": "6 Ti (4 at 2.10 and 2 at 2.12 Å)", "O": "6 Ti (4 at 2.20 and 2 at 2.26 Å)", "N1": "6 Ti (2 at 2.03 and 4 at 2.18 Å)", "N2": "6 Ti (2 at 2.07, 2 at 2.15 and 2 at 2.19 Å)"}, "shortest_distances_of_other_pairs_Å": {"Ti–Ti": 2.9}, "lowest_mixture_of_other_formulas": [{"formula": "Ti6CN5", "space_group": "C2/m", "share_of_atoms": 0.5, "formation_energy_eV_per_atom": -1.805, "structure_is_from": "Alexandria"}, {"formula": "Ti6C3O2N", "space_group": "C2/m", "share_of_atoms": 0.5, "formation_energy_eV_per_atom": -1.815, "structure_is_from": "Alexandria"}], "energy_above_that_mixture_meV_per_atom": -9}, "notes_on_the_results": {"notes": ["Through its 2 C, 1 O and 3 N, each Ti shares edges with 12 Ti, and corners with 6 Ti (Ti–N/C/O–Ti 175 to 180°).", "The relaxed crystal is itself among the listed phases, one from Alexandria.", "No lower state came from starting with parallel spins."]}, "run_times": {"relaxation_and_ground_state": ["The learned potential PET-MAD, first guess at the structure, which DFT may not use (12 atoms): 11 s on 4 vCPUs (AMD EPYC).", "r²SCAN single point, 2 runs (12 atoms): 10 s (288 k-points, light settings) and 11 s (100 k-points, spin-polarised) on 4 vCPUs (AMD EPYC).", "r²SCAN single point, 3 runs (12 atoms): from 8 s (288 k-points, spin-polarised, light settings) to 9 s (768 k-points) on 16 vCPUs (AMD EPYC), summing to 25 s.", "r²SCAN relaxation, 2 runs (12 atoms, 5 steps): 11 s (288 k-points) and 19 s (768 k-points) on 16 vCPUs (AMD EPYC).", "r²SCAN single point with band energies (12 atoms, 448 k-points, bands at 583 k-points): 16 s on 16 vCPUs (AMD EPYC).", "Together these used 21 vCPU-minutes."]}}